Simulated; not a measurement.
{"formula": "Rb2CeCu2Se4", "space_group": "C2/m", "property": "band gap", "method": {"name": "HSE06, without phonons or spin–orbit coupling, but for the values that name the coupling", "program": "dft", "known_error": "In our three tests on gaps that end in an empty f level, HSE06 without spin–orbit coupling lay 0 to 1.1 eV above the measured optical gap."}, "notes": ["The change that spin–orbit coupling makes to the gap is from HSE06 made self-consistent with it.", "Coordinates of k are in the reciprocal axes of the conventional cell.", "The remaining notes are on the crystal's structure and ground state.", "r²SCAN leaves the 4f electron of trivalent Ce at the Fermi level, which can make an insulator a metal. A partly filled 4f shell has several states in r²SCAN, and a calculation can end in one that is up to 0.1 eV per atom above the lowest."], "caution": "The crystal's structure or ground state is in some doubt; see the notes after the results.", "structure": {"cell": {"a": 14.993, "b": 4.128, "c": 8.012, "beta": 109.11}, "sites": [["Rb", "4i", 0.137, 0, 0.561], ["Ce", "2a", 0, 0, 0], ["Cu", "4i", 0.3214, 0, 0.0146], ["Se", "4i", 0.1999, 0, 0.1673], ["Se", "4i", 0.4785, 0, 0.234]], "relaxed_in": "r²SCAN+rVV10", "starting_structure": "a calculated one from the Alexandria database"}, "values": {"band_gap_eV": 1.1, "gap_type": "indirect", "valence_top_at": "Γ", "conduction_bottom_at": "zone-boundary point k = (0.5, 0.5, 0)", "least_direct_gap_eV": 1.33, "least_direct_gap_at": "zone-boundary point k = (1, 0, 0)", "band_gap_with_spin_orbit_eV": 0.98, "least_direct_gap_with_spin_orbit_eV": 1.21}, "ground_state": {"method": "r²SCAN+rVV10", "program": "dft", "energy_above_hull_meV_per_atom": 0, "band_gap_eV": 0.25, "magnetic_order": "none"}, "notes_on_the_results": {"notes": ["The remaining notes are on the crystal's structure and ground state.", "Its Ce comes out tetravalent, with no moment, which is doubtful in a compound without N, O, F or Cl: in our tests Ce was trivalent in all 30 such compounds that had a gap and a measured structure, though most of their formulas ask for that. So the real crystal, if it exists, may have moments on Ce, and then a narrower gap or none, whatever the method's usual error."]}, "run_times": {"this_property": ["HSE06 single point with band energies, 3 runs (9 atoms, bands at 5 k-points): from 1.8 min (36 k-points) to 3.5 min (48 k-points) on 16 vCPUs, summing to 7.8 min.", "r²SCAN+SOC single point with band energies (9 atoms, 60 k-points, with a search for the band edges over many further k-points): 11 s on 16 vCPUs (AMD EPYC).", "HSE06+SOC single point with band energies (9 atoms, 48 k-points, bands at 1 k-point): 5.9 min on 32 vCPUs (Intel Xeon).", "r²SCAN single point, 2 runs (9 atoms): 14 s (48 k-points) and 28 s (160 k-points) on 4 vCPUs (Intel Xeon).", "r²SCAN single point with band energies (9 atoms, 108 k-points, bands at 179 k-points): 15 s on 16 vCPUs (Intel Xeon).", "r²SCAN single point with band energies (9 atoms, 108 k-points, bands at 32 k-points): 22 s on 4 vCPUs (Intel Xeon).", "Together these used 5.4 vCPU-hours."]}}